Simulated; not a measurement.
{"material": "amorphous SiO₂/largely crystalline HfO₂ with an oxide layer of 75% Nb and 25% Mg", "family": "dipole layers between amorphous silica and largely crystalline hafnia", "design": {"dopant": "Mg", "codopant": "Nb", "share": 75}, "added_cations_1e14_per_cm2": {"Mg": 1.81, "Nb": 5.44}, "method": "Learned potentials made this structure. NEP89 quenched the two films, and PET-MAD relaxed them, and then, with every mass set to 25 u, melted the middle of the stack at 5000 K, held it at 3200 K for 4.5 ps, cooled it to 1400 K in 9 ps and then to 100 K, and relaxed it. r²SCAN at 500 eV (PAW, Γ point, dipole correction) then relaxed it for up to 12 steps, towards 0.12 eV/Å. Atoms tagged 0 stayed where the potentials put them, and those tagged 2 moved as one body. The undoped stacks' and crystalline oxides' values were calculated beforehand in the DFT code, with the same PAW files. A threshold shift is the vacuum step of a blank, which is the same stack with a layer of HfO₂, less this stack's.", "check_against_measurements": "This method missed its check: for six elements, differences between mean shifts were 0.32 V off, where 0.25 was allowed and predicting no change gives 0.44. That supports a large change's direction, and not its size. The other quantities are unchecked. No measured shift was compared for Nb.", "limits": "There is no silicon channel, gate metal or fixed charge, and the layer was put at the interface by hand. The potentials have no explicit long-range electrostatics. PET-MAD's energies favour large dipoles more than r²SCAN's do, so it probably exaggerates differences between layers. The slab's free faces can set its gap. The melt's height is fixed by an assumed volume for each oxide, which the added thickness mostly repeats.", "note": "This is one small glass. Its step scatters from glass to glass by 0.6 to 1.2 V, depending on the layer, so only the mean of many is a prediction. A state's shares are as the DFT code divides it among the atoms, and another division would give other shares.", "zero_of_the_shifts": "The blank only adds HfO₂ to HfO₂, which should shift nothing, yet its vacuum step lies 0.26 ± 0.05 V from that of the stack with no layer, for an unknown cause. So the zero of these shifts is unsure by about that much, and those from the blank were mostly more negative than the measured ones. This layer's mean shift is negative from the blank and positive from the stack with no layer, so the calculation doesn't show which way it moves a threshold.", "threshold_shift_of_all_cells_V": {"mean": -0.23, "standard_error": 0.07, "cells": 128, "mean_from_the_stack_with_no_layer": 0.035}, "r2SCAN": {"vacuum_step_hafnia_less_silica_eV": -0.647, "slab_gap_eV": 3.288, "highest_filled_state_shares": {"O": 0.96, "Si": 0.0, "Hf": 0.04, "Nb": 0.0, "Mg": 0.0}, "lowest_empty_state_shares": {"O": 0.31, "Si": 0.01, "Hf": 0.02, "Nb": 0.66, "Mg": 0.0}, "threshold_shift_V": -0.748, "largest_force_left_eV_per_angstrom": 0.094, "dopants": {"Mg": {"effective_coordination_number": 4.11, "oxygen_bond_angstrom": 2.013, "share_of_its_oxygens_on_Si": 0.0, "share_of_its_oxygens_on_Hf": 0.89}, "Nb": {"effective_coordination_number": 4.65, "oxygen_bond_angstrom": 1.919, "share_of_its_oxygens_on_Si": 0.15, "share_of_its_oxygens_on_Hf": 0.74}}, "Si_O_Si_bridges": 44, "oxygens_on_one_Si": 8, "O_O_bonds": 0}, "structure_from_the_learned_potentials": {"cell_angstrom": [10.5, 10.5, 29.0], "elements": "O O Si O Si O O O O O Si Si O O O O O O O Si O O Si O O O O O Si O O O O Si O Si O Si O O Si O O O Si O O O Si O Si Si Si Si Si O O O O O O O O O Si Si Si Si O Si O Si O O O Hf O O O O O O O Hf Hf O O O O O Hf Hf O O O O O O Hf Hf O O Hf O Hf O O Hf Hf O Hf Hf O O Hf O Hf O O Hf O O O O O O Hf O Hf O O Hf O O O Hf O Hf Hf O O Hf Hf O O Nb Nb O O O Mg O O Nb Nb O O O O O O O O O Nb O O Mg Nb", "tags": "1110110010000111110001001100101010111010100110110100000000110000011111112122121211122221112122111121111112211221122212222121222211221112112221121111111111111111111111111", "positions_angstrom": [[0.625, 7.67, 16.939], [2.672, 4.263, 12.108], [2.127, 0.559, 9.295], [2.556, 7.418, 8.531], [3.693, 3.316, 12.905], [0.779, 2.816, 16.776], [2.048, 0.667, 7.704], [3.734, 3.728, 5.77], [1.634, 9.562, 9.666], [0.396, 8.59, 7.486], [4.088, 7.032, 8.181], [5.14, 9.681, 6.652], [4.251, 5.845, 7.093], [1.953, 0.467, 15.278], [5.12, 10.424, 11.773], [7.842, 4.021, 12.387], [0.099, 7.463, 9.767], [0.672, 5.905, 11.682], [7.866, 5.01, 7.381], [4.957, 4.532, 6.455], [5.914, 10.472, 7.853], [8.228, 0.034, 9.044], [1.022, 4.642, 8.344], [4.654, 8.32, 7.391], [6.266, 1.559, 10.134], [6.601, 8.993, 10.149], [7.579, 8.41, 7.682], [7.849, 2.363, 8.121], [10.445, 2.682, 10.322], [9.134, 9.117, 5.61], [0.088, 2.996, 11.898], [1.551, 3.405, 7.432], [7.21, 4.19, 9.76], [1.189, 8.236, 8.834], [7.16, 9.374, 12.972], [9.971, 6.869, 11.151], [5.263, 7.882, 12.008], [7.139, 3.821, 8.201], [3.27, 6.532, 11.333], [9.204, 5.132, 5.238], [2.119, 5.417, 11.156], [6.347, 9.361, 5.576], [3.873, 10.435, 5.978], [2.056, 5.04, 9.545], [6.142, 9.181, 11.71], [7.524, 7.031, 5.495], [5.921, 5.511, 11.51], [1.09, 1.638, 9.904], [2.306, 0.413, 6.12], [3.66, 0.82, 9.747], [7.704, 5.474, 5.833], [7.001, 9.549, 8.676], [0.225, 5.644, 5.626], [2.143, 3.384, 5.89], [7.676, 8.526, 6.057], [5.615, 3.677, 7.672], [6.231, 4.824, 5.426], [2.024, 1.841, 5.387], [4.998, 6.761, 9.466], [8.927, 1.987, 10.508], [0.423, 7.21, 5.17], [0.58, 5.734, 7.22], [1.295, 9.807, 5.455], [1.266, 4.502, 5.061], [0.193, 8.676, 5.895], [4.858, 6.646, 11.082], [7.415, 4.969, 11.154], [7.753, 1.503, 9.478], [8.566, 6.095, 10.895], [3.159, 1.482, 15.039], [4.222, 2.327, 11.748], [4.825, 1.186, 10.822], [9.157, 6.915, 22.104], [1.051, 10.304, 17.77], [7.407, 9.668, 23.877], [5.66, 8.379, 23.498], [6.009, 8.62, 18.666], [2.162, 4.395, 21.914], [3.863, 0.336, 20.344], [3.911, 1.985, 23.936], [7.541, 0.103, 20.365], [3.737, 10.203, 18.036], [8.982, 0.734, 18.196], [9.164, 3.137, 23.502], [0.409, 0.551, 22.403], [5.665, 4.387, 21.917], [0.413, 1.985, 23.931], [3.798, 4.971, 15.916], [5.789, 9.663, 16.215], [7.472, 5.313, 20.149], [9.158, 8.38, 23.496], [1.05, 6.937, 18.758], [3.905, 9.67, 23.872], [7.409, 7.228, 23.924], [2.796, 8.022, 18.825], [0.444, 8.497, 19.8], [3.698, 5.54, 20.359], [2.031, 4.963, 18.084], [7.409, 5.796, 22.398], [6.35, 0.35, 14.622], [8.77, 3.282, 18.449], [0.524, 5.65, 20.285], [5.446, 4.815, 19.688], [9.705, 5.799, 18.145], [9.235, 9.754, 19.58], [3.906, 7.23, 23.924], [3.909, 4.425, 23.87], [0.126, 1.843, 18.425], [2.255, 3.95, 19.914], [0.405, 9.671, 23.868], [3.908, 5.798, 22.398], [7.463, 8.544, 16.588], [7.031, 4.907, 15.556], [7.413, 1.983, 23.939], [3.91, 0.551, 22.41], [0.411, 4.426, 23.865], [2.109, 9.892, 19.563], [5.663, 9.638, 21.919], [2.16, 6.918, 22.1], [5.664, 3.134, 23.504], [2.162, 1.666, 22.116], [0.366, 0.492, 20.19], [5.659, 6.912, 22.107], [0.851, 5.246, 15.447], [2.157, 9.641, 21.914], [9.162, 4.39, 21.914], [2.162, 3.137, 23.5], [5.662, 1.662, 22.122], [4.449, 8.283, 17.438], [5.951, 3.916, 17.87], [9.16, 1.666, 22.118], [7.411, 0.549, 22.411], [4.185, 3.204, 19.664], [8.617, 7.543, 15.173], [8.613, 8.513, 18.172], [2.158, 8.382, 23.493], [9.634, 0.309, 13.142], [4.05, 1.71, 18.242], [0.408, 5.8, 22.392], [7.414, 4.424, 23.872], [9.153, 9.641, 21.917], [5.723, 10.148, 19.788], [6.903, 3.463, 14.203], [0.41, 7.23, 23.92], [2.677, 2.731, 14.08], [1.452, 9.301, 16.131], [5.494, 5.305, 16.597], [3.042, 8.434, 15.952], [10.334, 3.915, 9.26], [7.213, 1.624, 13.124], [7.407, 2.094, 17.594], [6.712, 2.023, 15.685], [5.956, 1.223, 18.583], [9.259, 4.657, 19.573], [9.15, 9.002, 13.842], [5.024, 3.835, 13.653], [0.348, 8.926, 14.62], [4.433, 0.793, 14.396], [4.945, 6.212, 18.253], [8.178, 10.006, 15.301], [9.083, 2.964, 14.419], [5.895, 7.19, 16.254], [3.48, 2.33, 16.427], [0.257, 3.288, 19.87], [1.967, 4.178, 16.305], [2.173, 1.969, 19.0], [9.608, 7.984, 12.28], [9.865, 6.347, 16.143], [9.131, 2.09, 12.872]]}, "structure_after_r2SCAN": {"cell_angstrom": [10.5, 10.5, 29.0], "elements": "O O Si O Si O O O O O Si Si O O O O O O O Si O O Si O O O O O Si O O O O Si O Si O Si O O Si O O O Si O O O Si O Si Si Si Si Si O O O O O O O O O Si Si Si Si O Si O Si O O O Hf O O O O O O O Hf Hf O O O O O Hf Hf O O O O O O Hf Hf O O Hf O Hf O O Hf Hf O Hf Hf O O Hf O Hf O O Hf O O O O O O Hf O Hf O O Hf O O O Hf O Hf Hf O O Hf Hf O O Nb Nb O O O Mg O O Nb Nb O O O O O O O O O Nb O O Mg Nb", "tags": "1110110010000111110001001100101010111010100110110100000000110000011111112122121211122221112122111121111112211221122212222121222211221112112221121111111111111111111111111", "positions_angstrom": [[0.69, 7.74, 16.815], [2.724, 4.301, 12.03], [2.136, 0.551, 9.293], [2.556, 7.418, 8.531], [3.738, 3.353, 12.822], [0.81, 2.902, 16.631], [2.048, 0.667, 7.704], [3.734, 3.728, 5.77], [1.623, 9.563, 9.669], [0.396, 8.59, 7.486], [4.088, 7.032, 8.181], [5.14, 9.681, 6.652], [4.251, 5.845, 7.093], [1.991, 0.523, 15.148], [5.145, 10.447, 11.764], [7.894, 4.066, 12.345], [0.104, 7.447, 9.74], [0.67, 5.916, 11.67], [7.866, 5.01, 7.381], [4.957, 4.532, 6.455], [5.914, 10.472, 7.853], [8.236, 0.027, 9.039], [1.022, 4.642, 8.344], [4.654, 8.32, 7.391], [6.283, 1.551, 10.104], [6.598, 8.986, 10.138], [7.579, 8.41, 7.682], [7.849, 2.363, 8.121], [10.466, 2.687, 10.305], [9.134, 9.117, 5.61], [0.129, 3.035, 11.865], [1.551, 3.405, 7.432], [7.202, 4.196, 9.755], [1.189, 8.236, 8.834], [7.196, 9.399, 12.923], [9.973, 6.879, 11.126], [5.258, 7.908, 12.006], [7.139, 3.821, 8.201], [3.255, 6.595, 11.309], [9.204, 5.132, 5.238], [2.123, 5.46, 11.132], [6.347, 9.361, 5.576], [3.873, 10.435, 5.978], [2.056, 5.061, 9.528], [6.15, 9.191, 11.698], [7.524, 7.031, 5.495], [5.933, 5.548, 11.502], [1.122, 1.652, 9.896], [2.306, 0.413, 6.12], [3.675, 0.78, 9.733], [7.704, 5.474, 5.833], [7.001, 9.549, 8.676], [0.225, 5.644, 5.626], [2.143, 3.384, 5.89], [7.676, 8.526, 6.057], [5.615, 3.677, 7.672], [6.231, 4.824, 5.426], [2.024, 1.841, 5.387], [5.0, 6.767, 9.465], [8.957, 1.989, 10.487], [0.423, 7.21, 5.17], [0.58, 5.734, 7.22], [1.295, 9.807, 5.455], [1.266, 4.502, 5.061], [0.193, 8.676, 5.895], [4.851, 6.671, 11.082], [7.421, 5.005, 11.127], [7.775, 1.499, 9.474], [8.567, 6.123, 10.846], [3.194, 1.547, 14.94], [4.25, 2.363, 11.663], [4.843, 1.186, 10.787], [9.189, 7.025, 21.959], [1.105, 10.383, 17.631], [7.439, 9.777, 23.732], [5.692, 8.488, 23.352], [6.074, 8.718, 18.515], [2.194, 4.505, 21.769], [3.898, 0.457, 20.197], [3.943, 2.095, 23.791], [7.568, 0.192, 20.224], [3.801, 10.294, 17.908], [9.02, 0.815, 18.07], [9.196, 3.246, 23.357], [0.441, 0.661, 22.258], [5.697, 4.496, 21.772], [0.445, 2.095, 23.786], [3.819, 5.048, 15.777], [5.836, 9.724, 16.099], [7.507, 5.411, 20.0], [9.19, 8.489, 23.351], [1.096, 7.033, 18.639], [3.936, 9.779, 23.726], [7.44, 7.337, 23.779], [2.839, 8.122, 18.679], [0.496, 8.593, 19.672], [3.719, 5.65, 20.208], [2.055, 5.051, 17.951], [7.441, 5.906, 22.252], [6.393, 0.396, 14.535], [8.803, 3.372, 18.323], [0.546, 5.745, 20.147], [5.473, 4.918, 19.547], [9.754, 5.882, 18.006], [9.274, 9.848, 19.467], [3.938, 7.339, 23.778], [3.941, 4.534, 23.724], [0.157, 1.942, 18.288], [2.291, 4.04, 19.779], [0.437, 9.78, 23.723], [3.94, 5.908, 22.252], [7.513, 8.614, 16.516], [7.064, 4.978, 15.439], [7.445, 2.093, 23.793], [3.942, 0.661, 22.264], [0.443, 4.536, 23.72], [2.151, 9.981, 19.428], [5.695, 9.747, 21.774], [2.192, 7.027, 21.954], [5.696, 3.243, 23.359], [2.194, 1.775, 21.97], [0.403, 0.592, 20.043], [5.691, 7.021, 21.962], [0.907, 5.328, 15.289], [2.189, 9.751, 21.768], [9.193, 4.5, 21.769], [2.194, 3.247, 23.355], [5.694, 1.772, 21.977], [4.498, 8.368, 17.309], [5.97, 4.008, 17.741], [9.192, 1.776, 21.973], [7.443, 0.658, 22.265], [4.217, 3.307, 19.548], [8.67, 7.608, 15.1], [8.674, 8.574, 18.086], [2.19, 8.491, 23.348], [9.685, 0.339, 13.071], [4.089, 1.81, 18.135], [0.44, 5.91, 22.247], [7.446, 4.533, 23.727], [9.185, 9.75, 21.772], [5.755, 10.236, 19.648], [6.94, 3.51, 14.129], [0.442, 7.34, 23.774], [2.703, 2.775, 13.969], [1.528, 9.359, 16.014], [5.518, 5.392, 16.456], [3.124, 8.512, 15.798], [10.332, 3.915, 9.242], [7.272, 1.67, 13.039], [7.449, 2.172, 17.484], [6.742, 2.072, 15.588], [5.996, 1.32, 18.466], [9.299, 4.752, 19.442], [9.201, 9.052, 13.786], [5.066, 3.866, 13.571], [0.412, 8.976, 14.513], [4.486, 0.877, 14.31], [4.975, 6.302, 18.109], [8.232, 10.068, 15.228], [9.119, 2.985, 14.398], [5.959, 7.261, 16.13], [3.504, 2.407, 16.315], [0.293, 3.387, 19.732], [2.003, 4.263, 16.171], [2.204, 2.071, 18.855], [9.622, 8.016, 12.223], [9.938, 6.412, 16.032], [9.184, 2.126, 12.848]]}, "run_times": ["melt and quench of 2 cells with the learned potential PET-MAD, 64 runs (169 atoms): 3,470 to 7,090 s each on 4 vCPUs (AMD EPYC, Intel Xeon).", "r²SCAN relaxation, 128 runs (169 atoms): 114 to 1,054 s each on 16 vCPUs (AMD EPYC, Intel Xeon).", "HSE06 single point, 4 runs (169 atoms): 475 to 845 s each on 16 vCPUs (AMD EPYC, Intel Xeon)."]}